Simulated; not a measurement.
{"formula": "Ba2CaMg3Sn4", "space_group": "P-4m2", "property": "optical response and colour of a metal", "method": {"name": "r²SCAN", "program": "dft", "known_error": "In our tests on 21 metals, its reflectance near 633 nm missed the measured one by 4 percentage points in the median, but by 19 to 28 in copper, TiN and AuAl₂, and in an earlier test by 38 in VN."}, "notes": ["The spectrum is that of independent particles, without local fields or spin–orbit coupling. The free electrons' damping isn't calculated, but taken as 0.1 eV. The transitions between bands are smeared by 0.1 eV, and their lifetimes, which would smooth peaks and dips, are left out.", "A reflectance is a flat surface's at normal incidence, and the colour is that of its mirror reflection in daylight. They and ε are means over polarisations. The film is free-standing and has that mean ε, and the sunlight is AM1.5G. The sphere is far smaller than the wavelength, and a value for a range is a mean over photon energy.", "The lowest plasmon is taken as the first energy at which ε₁ rises through zero with an ε₂ under 2, or under 5 if that zero is sharp. The strongest peak of energy loss can lie far higher. Over 8 eV ε₁ often grazes zero, so the plasmon can be many eV wide, and another zero could have counted. Its energy hasn't been tested against measurement."], "values": {"unscreened_plasma_energy_of_free_electrons_eV": 3.56, "least_unscreened_plasma_energy_over_polarisations_eV": 0.47, "polarisation_of_plasmon_and_onset": "across c", "lowest_plasmon_eV": 10.89, "interband_onset_eV": null, "reflectance_percent": {"450 nm": 49, "550 nm": 48, "633 nm": 45, "650 nm": 45}, "permittivity_at_633_nm": {"ε1": 7.9, "ε2": 18}, "interband_ε2": {"0.5 eV": 19, "0.75 eV": 9.7, "1 eV": 6.8, "1.25 eV": 6.0, "1.5 eV": 11, "2 eV": 17, "3 eV": 15, "5 eV": 4.4}, "colour_CIELAB": {"L*": 74, "a*": -2, "b*": -3, "C*": 4}, "sunlight_absorbed_by_an_opaque_piece_percent": 50, "daylight_through_a_10_nm_film_percent": 25, "width_of_hyperbolic_range_eV": 0.8, "absorption_of_a_small_sphere_in_water_um2_per_um3": {"400 to 700 nm": 14, "700 to 1350 nm": 8.2}, "mean_interband_ε2_from_800_to_2500_nm": 9.2}, "structure": {"cell": {"a": 4.985, "c": 12.477}, "sites": [["Ba", "2g", 0, 0.5, 0.2614], ["Ca", "1a", 0, 0, 0], ["Mg", "1b", 0.5, 0.5, 0], ["Mg", "2g", 0, 0.5, 0.6312], ["Sn", "1c", 0.5, 0.5, 0.5], ["Sn", "1d", 0, 0, 0.5], ["Sn", "2g", 0, 0.5, 0.8554]], "relaxed_in": "r²SCAN", "starting_structure": "a calculated one from the Alexandria database"}, "ground_state": {"method": "r²SCAN", "program": "dft", "energy_above_hull_meV_per_atom": 56, "magnetic_order": "none"}, "notes_on_the_results": {"notes": ["The free electrons' plasma energy is 3.56 eV (4.3 across c and 0.5 along c). The plasmon is given for light polarised across c, where the crystal conducts best. That polarisation's ε₁ first rises through zero at 1.32 eV, but with an ε₂ of 7.7 that is too damped to count as a plasmon. The lowest zero that is sharp, or has little loss, is the plasmon at 10.89 eV.", "Up to 8 eV, the mean ε₂ of the transitions between bands has a local peak of 18 at 2.3 eV. For light polarised across c, the ε₂ of the transitions between bands is already over 1 at 0.3 eV, the lowest energy that is looked at, so no onset is given. A clear window, in which it stays under 1 just above the plasmon, is looked for only where the plasmon lies under 5 eV.", "At 633 nm, by axis, ε is 5.3 + 12i across c and 13 + 29i along c. Depending on the polarisation, it reflects 40% across c and 55% along c, a contrast of 16 points by the unrounded values.", "Between 0.5 and 5 eV, a small sphere of it in water absorbs with its most prominent peak at 1.24 eV, where its cross-section for each volume is 12 μm² per μm³ and ε is −2.9 + 7.3i for the polarisation that absorbs most. By 5 eV that cross-section has risen further, to 122. The sphere's plasmon needs ε₁ near −3.5 and a small ε₂.", "From 0.3 eV, the lowest energy that is looked at, to 1.10 eV the crystal is hyperbolic: ε₁ is negative for one polarisation and positive for another, and in both larger in size than ε₂. The loss matters least at 0.60 eV, where ε is −52 + 26i across c and 16 + 6.2i along c. Its upper end is set by the negative ε₁, and just beyond it ε is −8.3 + 8.5i across c."]}, "run_times": {"this_property": ["r²SCAN single point with independent-particle optics (10 atoms, 196 k-points, 98-point k-mesh for the optics, 158 bands, k·p interpolation between the k-points): 3.8 min on 4 vCPUs (AMD EPYC)."]}}